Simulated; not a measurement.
{"formula": "LaCo2As2", "space_group": "I4/mmm", "property": "Raman spectrum", "method": {"name": "harmonic modes at Γ, from force constants by displacements in r²SCAN", "program": "The DFT code, with our own scripts for the modes and their symmetries", "known_error": "In our tests on 8 metals, half of 23 measured Raman lines were met within 2.1%, but three were 13 to 15% off."}, "notes": ["Only a few kinds of bond are examined in naming a mode's motion, so it may also stretch others.", "The lines' areas aren't calculated.", "Scattering by magnons is left out.", "The k-points can move a metal's low modes far: in our tests a denser mesh raised one by half in one metal, and made a large imaginary one real in another.", "The remaining notes are on the crystal's structure and ground state.", "r²SCAN puts the magnetic metals Cr, Fe and Co too low in energy beside many of their compounds, so one that has been made can seem unstable, most of all where that element is among its competing phases.", "r²SCAN can give a metal moments that are too large, or that the real one lacks, and can choose the wrong order."], "caution": "Some of these results are doubtful; see the notes after them.", "values": {"lines_allowed_by_symmetry": 4, "strongest_line_cm-1": null, "strongest_line_percent_of_area": null, "strongest_line_efficiency_1e-9_per_cm_per_sr": null, "total_efficiency_1e-9_per_cm_per_sr": null, "lines": [{"frequency_cm-1": 120, "symmetry": "Eg", "kinetic_energy_and_motion": "As 59%, Co 41%"}, {"frequency_cm-1": 162, "symmetry": "B1g", "kinetic_energy_and_motion": "Co 100%"}, {"frequency_cm-1": 206, "symmetry": "A1g", "kinetic_energy_and_motion": "As 100%"}, {"frequency_cm-1": 272, "symmetry": "Eg", "kinetic_energy_and_motion": "Co 59%, As 41%; stretches Co–As"}], "optical_modes_by_where_symmetry_allows_them": {"Raman": "A1g + B1g + 2Eg", "infrared": "2A2u + 2Eu"}}, "structure": {"cell": {"a": 4.075, "c": 10.39}, "sites": [["La", "2a", 0, 0, 0], ["Co", "4d", 0, 0.5, 0.25], ["As", "4e", 0, 0, 0.359]], "relaxed_in": "r²SCAN", "starting_structure": "a calculated one from the Materials Project"}, "ground_state": {"method": "r²SCAN", "program": "dft", "energy_above_hull_meV_per_atom": 59, "magnetic_order": "ferromagnetic"}, "notes_on_the_results": {"notes": ["In r²SCAN the crystal has no gap, so any laser would be in resonance.", "A separate calculation of its harmonic spectrum, by frozen waves, found no imaginary mode at its own wavevectors.", "The remaining notes are on the crystal's structure and ground state.", "Learned potentials relaxed some other structures of this formula and put them higher, and DFT didn't calculate them, so one may still be lower."]}, "run_times": {"this_property": ["r²SCAN finite-difference Γ-point phonons with their ground state (5 atoms, 972 k-points, spin-polarised): 3.4 min on 16 vCPUs (AMD EPYC)."]}}